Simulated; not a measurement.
{"formula": "TiRhPtAl", "space_group": "I-4m2", "property": "Bader charges", "method": {"name": "r²SCAN, with Bader's analysis of the density", "program": "our DFT code", "known_error": "In our tests on over 100 crystals, our DFT code's and VASP's mean charges of an element differed by 0.01 e in the median, and by about 0.3 e at most, in perchlorates, where our DFT code's match a calculation with all the electrons."}, "notes": ["A Bader charge is not an oxidation state: in a salt it's usually smaller, and in an alloy it also counts how the atoms share the space.", "Our own script averages the atoms' charges, and gives any maximum of the density on a bond between two like atoms of a non-metal or metalloid to those atoms.", "Electrons between the atoms, as in an electride, count as an atom's unless the density has a maximum there.", "The values leave out spin–orbit coupling."], "structure": {"cell": {"a": 4.015, "c": 7.174}, "sites": [["Ti", "2a", 0, 0, 0], ["Rh", "2c", 0, 0.5, 0.25], ["Pt", "2d", 0, 0.5, 0.75], ["Al", "2b", 0, 0, 0.5]], "relaxed_in": "r²SCAN", "starting_structure": "a calculated one from the Alexandria database"}, "values": {"mean_charges_e": {"Ti": 1.53, "Rh": -1.32, "Pt": -2.03, "Al": 1.81}, "mean_basin_volumes_Å3": {"Ti": 9.1, "Rh": 19.4, "Pt": 22.9, "Al": 6.4}}, "ground_state": {"method": "r²SCAN", "program": "our DFT code", "energy_above_hull_meV_per_atom": 16, "magnetic_order": "none"}, "run_times": {"this_property": ["Our DFT code, r²SCAN single point with Bader charges (4 atoms, 3,888 k-points): 29 s on 4 vCPUs (AMD EPYC)."]}}